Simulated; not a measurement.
{"formula": "CsYbF3", "space_group": "Pm-3m", "property": "Seebeck coefficient against doping and temperature", "of": {"carriers": "holes"}, "method": {"name": "Boltzmann equation at a constant relaxation time, on HSE06's bands with spin–orbit coupling", "program": "The DFT code and BoltzTraP2 26.3.1", "known_error": "In our tests on five undoped semimetals at 300 K, it had the wrong sign in two, and missed the measured coefficients by 8 to 79 μV/K, while it gave another, Fe₂VAl, a false gap of about 1 eV. In later tests with the DFT code on ScAs and WSi₂, whose bands overlap by over 1 eV, it had the right signs, and missed their small coefficients by up to 7 μV/K. In our tests on 16 doped crystals with gaps under 1 eV in r²SCAN, it missed 66 measured coefficients by 20 μV/K in the median, and nine in ten by under 70. Our tests had bands that were fitted to HSE06's levels at fewer k-points."}, "notes": ["Each mass is that of one parabolic band with as many holes and the same conductivity or Seebeck coefficient. Those are of the holes alone, and count the undoped crystal's own among them.", "While one sign of carrier conducts, the coefficient depends on how the relaxation time changes with energy, and not on its length. The second set of values has scattering in proportion to the density of states, which in doped crystals missed measurements by more, nearly always falling short, and sometimes had the wrong sign.", "Doping only moves the Fermi level in the static crystal's bands, which is crude at 10²¹ per cm³. Phonon drag and polarons are left out, and whether the crystal can be so doped or so heated isn't calculated.", "The remaining notes are on the crystal's structure and ground state.", "r²SCAN binds trivalent Yb too weakly, by about 0.6 eV for each Yb atom beyond its usual error, and divalent YbCl₂ by 0.4, in our tests against measurement."], "caution": "Some of these results are doubtful; see the notes after them.", "structure": {"cell": {"a": 4.591}, "sites": [["Cs", "1a", 0, 0, 0], ["Yb", "1b", 0.5, 0.5, 0.5], ["F", "3c", 0, 0.5, 0.5]], "relaxed_in": "r²SCAN", "starting_structure": "a calculated one from the Materials Project"}, "values": {"net_doping_per_cm3": [1e+18, 1e+19, 1e+20, 1e+21], "seebeck_coefficient_microvolt_per_K": {"300 K": [874, 676, 477, 282], "600 K": [922, 732, 534, 335], "900 K": [-654, 230, 544, 352]}, "seebeck_coefficient_with_scattering_by_density_of_states_microvolt_per_K": {"300 K": [800, 601, 404, 210], "600 K": [-483, 654, 490, 292], "900 K": [-649, -827, -468, 296]}, "conductivity_over_relaxation_time_1e18_per_ohm_m_s": {"300 K": [0.00073, 0.0073, 0.072, 0.69], "600 K": [0.00034, 0.0034, 0.034, 0.33], "900 K": [0.0089, 0.0031, 0.021, 0.21]}, "undoped_seebeck_coefficient_microvolt_per_K": {"900 K": -602}, "undoped_seebeck_coefficient_with_scattering_by_density_of_states_microvolt_per_K": {"900 K": -559}, "undoped_conductivity_over_relaxation_time_1e18_per_ohm_m_s": {"900 K": 0.025}, "undoped_carriers_of_each_sign_per_cm3": {"900 K": 4e+17}, "fermi_level_below_the_valence_band_top_eV": {"300 K": [-0.21, -0.15, -0.09, -0.03], "600 K": [-0.48, -0.36, -0.24, -0.12], "900 K": [-0.76, -0.59, -0.41, -0.23]}, "conductivity_mass_in_electron_masses": {"300 K": [39, 39, 39, 41], "600 K": [83, 83, 83, 85], "900 K": [130, 130, 130, 140]}, "seebeck_mass_in_electron_masses": {"300 K": [19, 19, 19, 19], "600 K": [15, 15, 15, 15], "900 K": [11, 11, 11, 11]}, "highest_power_factor_over_relaxation_time_1e10_W_per_m_K2_s": {"300 K": 5.5, "600 K": 3.7, "900 K": 2.6}, "doping_at_that_power_factor_per_cm3": {"300 K": 1e+21, "600 K": 1e+21, "900 K": 1e+21}, "seebeck_coefficient_at_that_power_factor_microvolt_per_K": {"300 K": 282, "600 K": 335, "900 K": 352}, "gap_of_these_bands_eV": 1.19}, "ground_state": {"method": "r²SCAN", "program": "dft", "energy_above_hull_meV_per_atom": 4, "magnetic_order": "none"}, "notes_on_the_results": {"notes": ["The holes are so heavy that they may hop rather than move in bands, which the calculation assumes.", "HSE06's levels were calculated at every k-point. A rough fit to them, from r²SCAN's bands, served only to choose the first of those k-points.", "The bands have a gap of 1.19 eV, against next to no gap or overlap in r²SCAN with spin–orbit coupling. HSE06 places f bands only roughly, so these results would be unreliable if the narrow f bands of Yb lay near a band edge, which this calculation doesn't tell.", "Within 0.3 eV of their top, the valence bands have maxima at Γ (one valley), at Γ (one valley, shared by 2 bands, 0.07 eV lower) and at Γ (one valley, 0.13 eV lower).", "The holes are so heavy that their band is probably the f band of Yb, so these values are unreliable.", "The sums count the calculated bands' states within 1.2 eV of the band edges, with BoltzTraP2's limit on the Fermi function's argument (fd._FD_XMAX) set to 60. For the second set, our script finds the mean squared velocity at each energy in bins of 0.005 meV, on up to eight randomly shifted k-meshes.", "BoltzTraP2 interpolated the bands from 44 k-points that symmetry leaves distinct, and misses further points near the edges by about 1 meV. As a check, the sums were repeated with those further points in the interpolation, with other random shifts. That changes the given tables of Seebeck coefficients and conductivities by 1% or less, with a coefficient's size taken as at least 86 μV/K and at most 500.", "If the real crystal has a gap, even HSE06 may leave it too narrow or closed, since the structure was relaxed without one, which can move the bonds that set it.", "The undoped crystal's own electrons and holes change the coefficient by 10 μV/K or more up to 10¹⁹ per cm³ at 900 K, and the second set's often at heavier doping and lower temperature too. Those values, of which some even have their sign reversed, hang on the gap, and on giving electrons and holes the same relaxation time.", "The undoped values hang on the gap, and the coefficient above all on the assumption that electrons and holes have the same relaxation time. At 300 and 600 K so few carriers cross the gap that they aren't given.", "The highest power factor is sought among the dopings of 10¹⁷ to 10²¹ per cm³ that give the coefficient the carriers' own sign, and leave the Fermi level within 0.5 eV of the gap. At 300, 600 and 900 K it is still rising at one of those limits.", "The remaining notes are on the crystal's structure and ground state.", "r²SCAN puts ytterbium's filled 4f states too high, which often closes a gap. In that functional the crystal's electrons nearly fill whole bands, so the real one may well be a semiconductor."]}, "run_times": {"this_property": ["r²SCAN+SOC single point with band energies, 3 runs (5 atoms, 9×9×9 k-mesh): from 13 s (bands at 10 k-points) to 19 s (bands at 6 k-points) on 4 vCPUs, summing to 49 s.", "r²SCAN+SOC single point with band energies, 3 runs (5 atoms, 9×9×9 k-mesh): from 8 s (bands at 46 k-points) to 10 s (bands at 109 k-points) on 16 vCPUs (AMD EPYC), summing to 28 s.", "Gaussian-process model of a hybrid's correction to the bands, 4 runs: 1 to 2 s each on 4 vCPUs (Intel Xeon), summing to 6 s.", "HSE06+SOC single point with band energies, 4 runs (5 atoms, 5×5×5 k-mesh, light settings): from 3.7 min (bands at 12 k-points) to 51 min (bands at 72 k-points) on 16 vCPUs, summing to 65 min.", "BoltzTraP2, band interpolation and Boltzmann transport, 2 runs (5 atoms, 5 bands): 10 s (72 irreducible k-points) and 11 s (44 irreducible k-points) on 4 vCPUs (AMD EPYC).", "BoltzTraP2, band interpolation and search for valleys (5 atoms, 5 bands, 44 irreducible k-points): 4 s on 4 vCPUs (AMD EPYC).", "Together these used 17 vCPU-hours."]}}